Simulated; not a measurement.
{"formula": "Ca2Pt3Al4Si", "space_group": "P-4m2", "property": "orbital make-up of the electronic states", "method": {"name": "r²SCAN, with Löwdin's projections of the states", "program": "our DFT code", "known_error": "In our tests on 61 crystals, our DFT code and VASP agreed within 0.05 eV on a centre and 1 point on a share nine times in ten, but another choice of orbitals often changes a share by 10 to 60% of itself, and typically moves a centre by 0.1 eV, or by 0.3 for an early metal's d and 0.7 for a metal's p."}, "notes": ["Our DFT code projects the states on free atoms' orbitals, made orthogonal by Löwdin's method, and our own script averages over energy, so counts and shares are approximate.", "A shell's centre is the mean energy of the middle 80% of its filled states, over all its element's atoms, and its marks are the means around their 10% and 90% points. Its count includes its share of the bonds, so a formally empty shell has one too.", "Energies are from the Fermi level, and states are counted down to −12 eV, or −17 for Al 3p and Si 3p. A shell may have gaps between its marks, so its centre is a mean and needn't be a level. Weight in a distant band can pull a mark far out, and the centre too.", "Densities of states are of both spins, and are converged to about 5%, except beside narrow peaks and in dips. Those at the Fermi level are averaged over about 0.1 eV, so beside a steep edge they take in its tail.", "The rest of the states lies in shells that aren't named, such as most elements' outer s, or in no orbital, as between the atoms. Most metals' empty p shells aren't projected on, so their neighbours' counts and shares take in part of that weight.", "The empty d shell of Ca is projected on for the shares, and not for the counts.", "The d shell of Ca is wide enough to take in part of the neighbours' states, so its weight at the Fermi level can be too high.", "These states are calculated without spin–orbit coupling, which would split Pt 5d."], "values": {"filled_shells": {"Pt 5d": {"electrons_per_atom": 9.2, "centre_eV": -3.94, "lower_mark_eV": -5.3, "upper_mark_eV": -2.4}, "Al 3p": {"electrons_per_atom": 2.3, "centre_eV": -3.62, "lower_mark_eV": -7.6, "upper_mark_eV": -0.5}, "Si 3p": {"electrons_per_atom": 3.1, "centre_eV": -3.82, "lower_mark_eV": -7.1, "upper_mark_eV": -1.0}}, "states_at_the_fermi_level_per_eV_per_atom": 0.42, "mean_states_per_eV_per_atom_in_ranges_from_the_fermi_level": {"−1.5 to 0 eV": 0.38, "−0.3 to 0 eV": 0.41, "0 to 0.3 eV": 0.43, "0 to 1.5 eV": 0.39}, "shares_at_the_fermi_level_percent": {"Al 3p": 41, "Ca 3d": 19, "Pt 5d": 16, "Si 3p": 5, "the rest": 19}, "states_at_the_fermi_level_per_eV_per_atom_of_its_element": {"Ca 3d": 0.39, "Pt 5d": 0.22, "Al 3p": 0.43, "Si 3p": 0.23}}, "structure": {"cell": {"a": 4.176, "c": 10.671}, "sites": [["Ca", "2g", 0, 0.5, 0.2465], ["Pt", "1a", 0, 0, 0], ["Pt", "2g", 0, 0.5, 0.632], ["Al", "1c", 0.5, 0.5, 0.5], ["Al", "1d", 0, 0, 0.5], ["Al", "2g", 0, 0.5, 0.8654], ["Si", "1b", 0.5, 0.5, 0]], "relaxed_in": "r²SCAN", "starting_structure": "a calculated one from the Alexandria database"}, "ground_state": {"method": "r²SCAN", "program": "our DFT code", "energy_above_hull_meV_per_atom": 87, "magnetic_order": "none"}, "repeats": [{"of": "the analysis of the shells", "report": ["Our own script projected VASP's r²SCAN states of our DFT code's structure on free atoms' orbitals, made orthogonal by Löwdin's method, so counts and shares are approximate.", "Filled states per atom, of the shells that this analysis covers, with their centre, and in brackets their mean energies around the 10% and the 90% mark: Pt 5d, 9.2 electrons at −3.94 eV (−5.30 to −2.41); Al 3p, 2.3 electrons at −3.61 eV (−7.66 to −0.50); Si 3p, 3.1 electrons at −3.83 eV (−7.13 to −0.97).", "Energies are from the Fermi level, and states are counted down to −12 eV, or −17 for Al 3p and Si 3p. A shell may have gaps between its marks, and a little weight in a distant band can pull either one far out."]}, {"of": "the analysis of the Fermi level", "report": ["Our own script projected VASP's r²SCAN states of our DFT code's structure on free atoms' orbitals, made orthogonal by Löwdin's method, so counts and shares are approximate.", "States at the Fermi level, per eV and per atom of each element: Ca 3d 0.394, Pt 5d 0.221, Al 3p 0.433 and Si 3p 0.227. So the states there are 19% Ca 3d, 16% Pt 5d, 41% Al 3p, 5% Si 3p and 18% in other orbitals. The d shell of Ca is wide enough to take in part of its neighbours' states, so its share can be too high.", "All the states, of both spins, per eV and atom: 0.418 at the Fermi level. Below it they average 0.408 over 0.3 eV and 0.376 over 1.5 eV, and above it 0.432 and 0.388.", "Within 1.5 eV of the Fermi level, and averaged over about 0.1 eV, that density is highest (0.47) at +0.40 eV. It is lowest (0.27) at +1.10 eV."]}], "notes_on_the_results": {"notes": ["Within 1.5 eV of the Fermi level the density of states, per eV and atom and averaged over about 0.1 eV, is highest (0.47) at +0.40 eV. Within 1.5 eV of the Fermi level it is lowest (0.27) at +1.10 eV."]}, "run_times": {"this_property": ["Our DFT code, r²SCAN single point with density of states, 2 runs (10 atoms, 324 k-points, 1,536-point k-mesh for the density of states): 21 to 25 s each on 16 vCPUs (AMD EPYC).", "Of these, the runs added for the analysis of the shells (methods run: r²SCAN) used 6.7 vCPU-minutes.", "Of these, the runs added for the analysis of the Fermi level (methods run: r²SCAN) used 5.6 vCPU-minutes.", "A calculation may also rest on runs that weren't added for it."]}}